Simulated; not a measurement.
{"formula": "CuBr2", "space_group": "C2/m", "property": "phonon spectrum", "method": {"name": "harmonic phonons by finite displacements in r²SCAN+rVV10", "program": "The DFT code for the forces and phonopy 4.13 for the interpolation, with our own scripts for the force constants and sums", "known_error": "In our tests of r²SCAN on magnetic insulators, mostly with a U, the highest optical frequency at Γ, without any longitudinal shift, was typically 1% from the measured one and at worst 35% (17 crystals), and the entropy, which lacks the spins' part, up to 22% too low (4)."}, "notes": ["The force constants are from frozen waves at 8 distinct wavevectors, on a superlattice that is at least 7 Å across.", "In its magnetic state the force constants repeat in a cell 2 times the primitive one, in which modes are counted.", "The modes are counted in a larger cell than the crystal's primitive one, and each wave holds several of the crystal's own. So Γ, the zone's boundary and a wave that doubles the cell are here the larger cell's, and no frequency counts as the crystal's value at one of those.", "The sums over the modes are given whether or not the crystal survives to each temperature, and leave out anharmonicity, thermal expansion and the spins' part.", "An instability between the calculated wavevectors could be missed, as could a weak one to a uniform strain.", "The Debye temperature is that of a Debye spectrum with the same mean frequency, and can lie far from the usual one, which rests on the sound waves.", "Wavevectors q are in the reciprocal axes of the conventional cell.", "The remaining notes are on the crystal's structure and ground state.", "Without a U, the gap in r²SCAN+rVV10 of a compound with moments on an open d shell can be several times too narrow.", "r²SCAN+rVV10 can choose the wrong magnetic order, or give one to a crystal that really has none."], "caution": "Some of these results are doubtful; see the notes after them.", "structure": {"cell": {"a": 7.095, "b": 3.475, "c": 6.984, "beta": 119.11}, "sites": [["Cu", "2a", 0, 0, 0], ["Br", "4i", 0.2694, 0, 0.7595]], "relaxed_in": "r²SCAN+rVV10", "starting_structure": "a measured one from the Crystallography Open Database"}, "values": {"has_imaginary_modes": false, "highest_frequency_cm-1": 248, "dispersion_in_the_larger_cell_cm-1": {"(ζ, 0, 0)": {"ζ = 0": [0, 0, 0, 59, 64, 68, 72, 74, 104, 107, 122, 122, 174, 178, 225, 226, 244, 245], "ζ = 1/4*": [13, 18, 31, 58, 60, 69, 75, 85, 105, 109, 119, 124, 173, 176, 226, 226, 244, 246], "ζ = 1/2*": [28, 33, 50, 57, 64, 70, 74, 103, 106, 110, 117, 125, 172, 174, 226, 226, 245, 247], "ζ = 3/4*": [42, 43, 57, 58, 66, 68, 75, 105, 108, 115, 119, 124, 173, 177, 226, 228, 245, 246], "ζ = 1": [46, 49, 58, 60, 65, 67, 74, 104, 106, 120, 122, 122, 174, 179, 226, 229, 245, 246]}, "(0, ζ, 0)": {"ζ = 0": [0, 0, 0, 59, 64, 68, 72, 74, 104, 107, 122, 122, 174, 178, 225, 226, 244, 245], "ζ = 1/4*": [34, 46, 47, 59, 62, 65, 68, 93, 99, 103, 131, 134, 161, 163, 228, 229, 239, 242], "ζ = 1/2*": [28, 33, 50, 57, 64, 70, 74, 103, 106, 110, 117, 125, 172, 174, 226, 226, 245, 247], "ζ = 3/4*": [44, 54, 58, 61, 64, 67, 93, 103, 106, 109, 132, 133, 162, 166, 228, 229, 235, 239], "ζ = 1": [46, 49, 58, 60, 65, 67, 74, 104, 106, 120, 122, 122, 174, 179, 226, 229, 245, 246]}, "(0, 0, ζ)": {"ζ = 0": [0, 0, 0, 59, 64, 68, 72, 74, 104, 107, 122, 122, 174, 178, 225, 226, 244, 245], "ζ = 1/8*": [7, 8, 16, 59, 64, 68, 72, 74, 104, 107, 120, 124, 174, 178, 225, 226, 244, 245], "ζ = 1/4*": [13, 15, 30, 60, 62, 67, 72, 73, 103, 106, 118, 125, 174, 175, 225, 226, 246, 246], "ζ = 3/8*": [17, 20, 39, 60, 61, 66, 72, 73, 103, 105, 117, 126, 173, 174, 226, 226, 247, 248], "ζ = 1/2": [19, 22, 43, 59, 62, 66, 72, 73, 103, 105, 117, 127, 172, 174, 226, 226, 248, 248]}}, "density_of_states": {"bin_width_cm-1": 20, "percent_of_modes": [1, 5, 14, 19, 7, 10, 11, 0, 11, 0, 0, 14, 8]}, "mean_frequency_cm-1": 124, "mean_frequency_by_element_cm-1": {"Cu": 145, "Br": 114}, "debye_temperature_of_the_mean_frequency_K": 238, "widest_gap_cm-1": 45, "branch_groups": [{"branches": 12, "range_cm-1": [0, 140], "kinetic_energy_percent": {"Br": 73, "Cu": 27}}, {"branches": 2, "range_cm-1": [161, 179], "kinetic_energy_percent": {"Br": 99}}, {"branches": 4, "range_cm-1": [224, 248], "kinetic_energy_percent": {"Cu": 68, "Br": 32}}], "zero_point_energy_meV_per_atom": 23.1, "vibrational_free_energy_meV_per_atom": {"50 K": 22, "100 K": 15, "200 K": -13, "298 K": -52, "600 K": -215, "1000 K": -491}, "vibrational_entropy_J_per_K_mol_atoms": {"50 K": 7.9, "100 K": 18.5, "200 K": 33.2, "298 K": 42.6, "600 K": 59.7, "1000 K": 72.4}, "isochoric_heat_capacity_J_per_K_mol_atoms": {"50 K": 11.7, "100 K": 18.8, "200 K": 23.0, "298 K": 24.0, "600 K": 24.7, "1000 K": 24.9}, "isochoric_specific_heat_at_298_K_J_per_g_K": 0.322, "mean_on_site_force_constant_N_per_m": {"Cu": 106, "Br": 77}, "rms_displacement_along_one_axis_at_298_K_Å": {"Cu": 0.156, "Br": 0.144}, "rms_displacement_along_one_axis_at_0_K_Å": {"Cu": 0.055, "Br": 0.051}, "rms_displacement_by_axis_at_298_K_Å": {"Cu": {"a": 0.184, "b": 0.114, "c": 0.195}, "Br": {"a": 0.161, "b": 0.122, "c": 0.164}}}, "measured": ["Measured: heat capacity 75.7 J/(mol K), or 25.2 J/(K·mol of atoms) (298 K).", "Measured: heat capacity 75.7 J/(mol K) (298 K).", "Measured: heat capacity 18.102 cal/(mol K) (298 K).", "Measured: standard entropy 133.9 J/(mol K) (298 K).", "Measured: standard entropy 44.63 J/(K·mol of atoms) (298 K).", "Measured: standard entropy 126 J/(mol K), or 42 J/(K·mol of atoms) (298 K)."], "ground_state": {"method": "r²SCAN+rVV10", "program": "dft", "energy_above_hull_meV_per_atom": 0, "magnetic_order": "antiferromagnetic"}, "notes_on_the_results": {"notes": ["No Born charges could be had, so the LO–TO splitting is left out near Γ, and the top of each band of modes may be too low. So may the highest frequency, and any gap between the bands may be too wide or not be real.", "At Γ the optical modes are at 59, 64, 68, 72, 74, 104, 107, 122, 122, 174, 178, 225, 226, 244 and 245 cm⁻¹.", "On the zone's boundary, where a wave doubles the cell, the lowest mode at each point is 19 cm⁻¹ at q = (0, 0, 1/2), 40 cm⁻¹ at q = (1/4, 1/4, 0), 43 cm⁻¹ at q = (1/4, 1/4, −1/2), 44 cm⁻¹ at q = (1, 0, −1/2), 46 cm⁻¹ at q = (1, 0, 0), 51 cm⁻¹ at q = (3/4, 1/4, −1/2) and 51 cm⁻¹ at q = (3/4, 1/4, 0). The softest has 71% of its kinetic energy on Br and 29% on Cu, and moves the atoms mostly along b.", "The displacements are rough, since they rest on long waves that slide layers, chains or molecules past one another.", "The forces are those of its calculated antiferromagnetic order at 0 K.", "The dispersion's lines are in the reciprocal axes of the conventional cell, and run from Γ up to the wave that doubles the cell in which modes are counted, so each point also has the modes that are folded onto it. A point with * is interpolated, which is least sure for the lowest branches, and can make a real mode imaginary. On a superlattice under 10 Å across, a low mode with * can be off by half or more, as one was in our test of HfVGe. The moments make some equivalent directions unlike. Each line is only one of those, and its indices don't say which. Without the LO–TO splitting, its longitudinal modes may be too low at ζ = 0, and any interpolated point is less sure.", "The remaining notes are on the crystal's structure and ground state.", "Learned potentials relaxed some other structures of this formula and put them higher, and DFT didn't calculate them, so one may still be lower.", "A non-collinear magnetic order, of which none was calculated, is likely to be lower.", "In its magnetic order, a distortion strains the crystal by up to 0.2% and shifts atoms by up to 0.01 Å, which is averaged out in the structure that is given."]}, "run_times": {"this_property": ["r²SCAN+rVV10 single point, 82 runs (spin-polarised): from 15 s (12 atoms, 216 k-points) to 74 s (24 atoms, 108 k-points) on 16 vCPUs, summing to 58 min.", "PBEsol+U single point, 2 runs (12 atoms, 36 k-points, spin-polarised): 14 s each on 4 vCPUs (AMD EPYC).", "PBEsol+U single point (3 atoms, 3,192 k-points): 15 s on 16 vCPUs (AMD EPYC).", "PBEsol+U search for the lowest filling of the orbitals (12 atoms, 12 k-points, spin-polarised, light settings): 10 s on 4 vCPUs (AMD EPYC).", "PBEsol+U relaxation, 4 runs (12 atoms): from 20 s (140 k-points, 7 steps) to 51 s (72 k-points, spin-polarised, 18 steps) on 16 vCPUs (AMD EPYC), summing to 2.4 min.", "PBEsol+U single point with band energies (3 atoms, 3,192 k-points, bands at 1,588 k-points): 20 s on 16 vCPUs (AMD EPYC).", "phonopy, phonon spectrum and thermal properties from given force constants (6 atoms): 1 s on 4 vCPUs (AMD EPYC).", "phonopy, phonon density of states from given force constants (6 atoms): 2 s on 4 vCPUs (AMD EPYC).", "phonopy, phonon dispersion from given force constants (6 atoms): 1 s on 4 vCPUs (AMD EPYC).", "Together these used 16 vCPU-hours."]}}